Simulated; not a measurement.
{"formula": "Cs2KAl3F12", "space_group": "R-3m", "property": "Seebeck coefficient against doping and temperature", "of": {"carriers": "electrons"}, "method": {"name": "Boltzmann equation at a constant relaxation time, on r²SCAN's bands with spin–orbit coupling", "program": "The DFT code and BoltzTraP2 26.3.1", "known_error": "In our only tests with gaps over 1 eV in r²SCAN, on three oxides and TiCoSb, whose gaps reach 2.2 eV, it fell short of all 14 measured coefficients, typically by a third."}, "notes": ["BoltzTraP2 interpolated the bands from 42 k-points that symmetry leaves distinct, and misses further points near the edges by about 2 meV.", "Each mass is that of one parabolic band with as many electrons and the same conductivity or Seebeck coefficient.", "The values without an axis are for grains of all orientations side by side.", "While one sign of carrier conducts, the coefficient depends on how the relaxation time changes with energy, and not on its length. The second set of values has scattering in proportion to the density of states, which in doped crystals missed measurements by more, nearly always falling short, and sometimes had the wrong sign.", "The highest power factor is sought among the dopings of 10¹⁷ to 10²¹ per cm³ that give the coefficient the carriers' own sign, and leave the Fermi level within 0.5 eV of the gap.", "Doping only moves the Fermi level in the static crystal's bands, which is crude at 10²¹ per cm³. Phonon drag and polarons are left out, and whether the crystal can be so doped or so heated isn't calculated.", "The remaining notes are on the crystal's structure and ground state.", "The gap of a halide in r²SCAN is typically 25 to 35% too narrow, by our tests."], "caution": "Some of these results are doubtful; see the notes after them.", "values": {"net_doping_per_cm3": [1e+18, 1e+19, 1e+20, 1e+21], "seebeck_coefficient_microvolt_per_K": {"300 K": [-404, -213, -68, null], "600 K": [-494, -298, -123, null], "900 K": [-546, -350, -165, null]}, "seebeck_coefficient_with_scattering_by_density_of_states_microvolt_per_K": {"300 K": [-354, -170, -45, null], "600 K": [-446, -252, -88, null], "900 K": [-498, -302, -123, null]}, "seebeck_coefficient_by_axis_microvolt_per_K": {"a": {"300 K": [-404, -213, -68, null], "600 K": [-494, -298, -124, null], "900 K": [-547, -350, -166, null]}, "c": {"300 K": [-403, -213, -68, null], "600 K": [-493, -298, -123, null], "900 K": [-546, -349, -164, null]}}, "conductivity_over_relaxation_time_1e18_per_ohm_m_s": {"300 K": [0.056, 0.56, 5.4, null], "600 K": [0.055, 0.55, 5.3, null], "900 K": [0.054, 0.54, 5.2, null]}, "conductivity_over_relaxation_time_by_axis_1e18_per_ohm_m_s": {"a": {"300 K": [0.058, 0.58, 5.6, null], "600 K": [0.057, 0.57, 5.6, null], "900 K": [0.056, 0.56, 5.5, null]}, "c": {"300 K": [0.052, 0.51, 5.0, null], "600 K": [0.05, 0.5, 4.9, null], "900 K": [0.049, 0.49, 4.8, null]}}, "fermi_level_above_the_conduction_band_bottom_eV": {"300 K": [-0.06, 0.01, 0.15, null], "600 K": [-0.17, -0.04, 0.14, null], "900 K": [-0.3, -0.12, 0.11, null]}, "conductivity_mass_in_electron_masses": {"300 K": [0.5, 0.51, 0.52, null], "600 K": [0.51, 0.51, 0.53, null], "900 K": [0.53, 0.53, 0.54, null]}, "seebeck_mass_in_electron_masses": {"300 K": [0.5, 0.5, 0.5, null], "600 K": [0.5, 0.5, 0.5, null], "900 K": [0.5, 0.5, 0.5, null]}, "highest_power_factor_over_relaxation_time_1e10_W_per_m_K2_s": {"300 K": 3.0, "600 K": 8.2, "900 K": 15}, "doping_at_that_power_factor_per_cm3": {"300 K": 3e+19, "600 K": 8e+19, "900 K": 1e+20}, "seebeck_coefficient_at_that_power_factor_microvolt_per_K": {"300 K": -130, "600 K": -136, "900 K": -138}, "gap_of_these_bands_eV": 8.1}, "structure": {"cell": {"a": 7.07, "c": 18.76}, "sites": [["Cs", "6c", 0, 0, 0.3829], ["K", "3a", 0, 0, 0], ["Al", "9d", 0.5, 0, 0.5], ["F", "18h", 0.1244, 0.8756, 0.1597], ["F", "18h", 0.1541, 0.8459, 0.7402]], "relaxed_in": "r²SCAN", "starting_structure": "a calculated one from the Materials Cloud three-dimensional crystals database, as copied in the data set Massive Atomic Diversity"}, "ground_state": {"method": "r²SCAN", "program": "dft", "energy_above_hull_meV_per_atom": 0, "magnetic_order": "none"}, "notes_on_the_results": {"notes": ["The bands have a gap of 8.10 eV, against a gap of 8.11 eV without spin–orbit coupling.", "Within 0.3 eV of their bottom, the conduction bands have minima at Γ (one valley).", "A null Seebeck coefficient at one doping is where the Fermi level would lie over 0.5 eV beyond the gap, which wasn't calculated."]}, "run_times": {"this_property": ["r²SCAN+SOC single point with band energies, 3 runs (18 atoms, 50 k-points): from 12 s (bands at 3 k-points) to 21 s (bands at 47 k-points) on 16 vCPUs (AMD EPYC), summing to 47 s.", "BoltzTraP2, band interpolation and Boltzmann transport (18 atoms, 15 bands, 42 irreducible k-points): 6 s on 4 vCPUs (AMD EPYC).", "BoltzTraP2, band interpolation and search for valleys (18 atoms, 15 bands, 42 irreducible k-points): 3 s on 4 vCPUs (AMD EPYC).", "Together these used 13 vCPU-minutes."]}}